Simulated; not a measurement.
{"fragment": "Si2Cl6", "formula": "Si2Cl6", "face": "CoSi₂(111)", "about": "Part of a network of reactions for the thermal atomic layer deposition of CoSi2 on itself. The slab was cut from the crystal at rev-vdW-DF2's lattice (a = 5.349 Å), and is 10.7 Å thick, with its lowest 50% of atoms held and Si outermost. In rev-vdW-DF2 it had the lowest surface energy of 18 endings of 9 low-index faces that aren't polar, each in its smallest cell, at chemical potentials midway between those of the film's equilibria with its two neighbouring solids. In rev-vdW-DF2's tests of this slab with Cl, CO and an adatom, a finer k-mesh than the energies' moved an energy of adsorption by up to 0.02 eV (1.6%), a wider cell (where the site was the same) by 0.01 eV (1.2%), and more held layers by 0.09 eV (7.5%), where the percentages are of those energies' mean size.", "method": "Plane-wave PAW DFT. rev-vdW-DF2 made the structures and vibrations, from starts that learned potentials proposed, and r²SCAN+rVV10, optB88-vdW and RPBE are single points on those structures. optB88-vdW is close kin to rev-vdW-DF2, so their agreement shows little, and RPBE has no dispersion, so it binds large fragments too weakly. A star marks what is adsorbed. Each fragment is alone in its cell on a clean face, where a film that grows is crowded and rough. Energies are electronic, with no zero-point energy unless they say so. The slab is Co36Si72, with its lowest 54 atoms held, in a cell of 1.12 nm² by 30 Å, with a dipole correction. Its k-mesh is 2×2 shifted for structures and 3×3 shifted for energies, which are extrapolated from a Gaussian smearing of 0.2 eV. Each energy had a search for lower electronic states. rev-vdW-DF2's also tested for a magnet, and the other methods have spin only where it found one. Free molecules and solids were relaxed in rev-vdW-DF2 too, in cells and meshes of their own, and each method has one cutoff for them and the slab. Atoms count as bonded within 1.22 times the sum of their covalent radii plus 0.1 Å, and hollows of different stacking aren't told apart. Wavenumbers are with the slab held still, so by the reduced mass the stretch of a bond to one of its atoms is too low, by up to about half where that atom is much the lighter.", "search": "The learned potential PET-MAD relaxed 112 starts, which were made by bringing the free molecule down onto the face, so a form that lies behind a barrier isn't among them. It then tried 96 changes to the lowest. Another learned potential relaxed 144 more starts. DFT relaxed 4 of the proposed structures.", "known_errors": ["Against 9 binding energies of H, O and small molecules on Ru, Rh and Ir, derived from measurements, the mean absolute error was 0.33 eV (29% of the mean size) in rev-vdW-DF2, 0.49 (43%) in r²SCAN+rVV10, 0.33 (29%) in optB88-vdW and 0.29 (25%) in RPBE. In rev-vdW-DF2, all of them were too strong. RPBE's error is mostly that of NH₃ and two alkanes, which it binds too weakly or not at all. In rev-vdW-DF2, 7 differences between them of over 0.2 eV (0.61 on average) were 25% off, and 100% had the right sign. So rev-vdW-DF2 missed our pass mark (0.2 eV and 25%, with differences under 50% off and 85% right in sign). Trends between faces are barely tested. No measured case had a halogen, a precursor or a large ligand, or was on Mo or a compound.", "A random 75 early fragments were searched again, about three times as hard and from another seed. In rev-vdW-DF2 that found a state over 0.1 eV lower (3% of a mean formation energy) in 6 of them, by at most 0.8 eV. The larger ones among them had had about 50 to 65 starts on PET-MAD, where later ones have 112."], "adsorption_energy_eV": {"reaction": "Si2Cl6(g) → Si2Cl6*", "rev-vdW-DF2": -0.49, "r²SCAN+rVV10": -0.51, "optB88-vdW": -0.65, "RPBE": 0.37, "range": "1.02 eV, 202% of their mean size (0.16 eV without RPBE)", "signs": "differ, but only by RPBE's"}, "formation_energy_eV": {"reaction": "6 HCl(g) + 2 SiH4(g) → Si2Cl6* + 7 H2(g)", "rev-vdW-DF2": -5.24, "r²SCAN+rVV10": -5.43, "optB88-vdW": -5.56, "RPBE": -3.64, "range": "1.92 eV, 39% of their mean size (0.32 eV without RPBE)", "signs": "agree"}, "desorption": {"about": "Whole, by detailed balance with an ideal gas, assuming that every collision sticks with no barrier, on 15 sites a nm². It may react sooner. The adsorbate's atoms vibrate harmonically on a rigid slab, with imaginary modes and those under 50 cm⁻¹ raised to that, which understates the entropy of what is loosely bound.", "°C": [200, 300, 400], "rev-vdW-DF2_zero_point_change_on_adsorbing_eV": 0.02, "free_energy_of_adsorption_at_10_Pa_eV": {"rev-vdW-DF2": [0.83, 1.09, 1.34], "r²SCAN+rVV10": [0.81, 1.07, 1.32], "optB88-vdW": [0.67, 0.93, 1.18]}, "log10_rate_constant_per_s": {"rev-vdW-DF2": [12.5, 13.2, 13.7], "r²SCAN+rVV10": [12.3, 13.0, 13.5], "optB88-vdW": [10.8, 11.8, 12.5], "range": [1.7, 1.4, 1.2]}, "unbound_at_this_structure_or_too_weakly_bound_for_a_rate_in": ["RPBE"]}, "in_rev-vdW-DF2": {"bonded": "no bond to the slab", "bonds_to_the_slab_Å": "none, and the nearest contact is 3.63 Å", "own_bonds_Å": {"Cl1–Si2": 2.05, "Si2–Cl3": 2.05, "Si2–Cl4": 2.05, "Si2–Si5": 2.37, "Si5–Cl6": 2.05, "Si5–Cl7": 2.05, "Si5–Cl8": 2.05}, "bader_charge_e": -0.06, "bader_charges_e": {"Cl1": -0.72, "Si2": 2.15, "Cl3": -0.73, "Cl4": -0.73, "Si5": 2.14, "Cl6": -0.71, "Cl7": -0.72, "Cl8": -0.73}, "work_function_eV": {"clean": 5.15, "with_it": 5.03}, "largest_move_of_a_slab_atom_Å": 0.01, "wavenumbers_cm-1": "6 8 13 26 27 33 34 77 79 114 115 129 163 166 196 198 226 326 429 558 562 565 581 585", "structure_Å": "Cl1 0.00 0.00 6.17; Si2 -0.66 0.31 4.25; Cl3 0.47 1.78 3.38; Cl4 -0.44 -1.44 3.19; Si5 -2.94 0.94 4.28; Cl6 -3.52 1.33 6.21; Cl7 -4.10 -0.56 3.52; Cl8 -3.19 2.64 3.15"}, "run_times": ["a search for a fragment's poses with the learned potential PET-MAD (116 atoms): 670 s on 16 vCPUs (AMD EPYC).", "relaxations with a learned potential, and not DFT (116 atoms): 22 s on one shared H100.", "rev-vdW-DF2 relaxation of a slab, 5 runs (108 to 116 atoms): 32 to 396 s each on 16 vCPUs (AMD EPYC).", "rev-vdW-DF2 single point on a slab, with a search for lower electronic states, 3 runs (108 to 116 atoms): 27 to 418 s each on 16 vCPUs (AMD EPYC).", "r²SCAN+rVV10 single point on a slab, with a search for lower electronic states, 2 runs (108 to 116 atoms): 159 to 265 s each on 16 vCPUs (AMD EPYC).", "optB88-vdW single point on a slab, with a search for lower electronic states, 2 runs (108 to 116 atoms): 43 to 114 s each on 16 vCPUs (AMD EPYC).", "RPBE single point on a slab, with a search for lower electronic states, 2 runs (108 to 116 atoms): 38 to 75 s each on 16 vCPUs (AMD EPYC).", "rev-vdW-DF2 force constants of an adsorbate by finite differences in the DFT code, 2 runs (116 atoms): 519 to 587 s each on 16 vCPUs (AMD EPYC)."]}